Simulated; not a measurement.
{"material": "amorphous SiO₂/largely crystalline HfO₂ with an oxide layer of 75% P and 25% Li", "family": "dipole layers between amorphous silica and largely crystalline hafnia", "design": {"dopant": "Li", "codopant": "P", "share": 75}, "added_cations_1e14_per_cm2": {"Li": 1.81, "P": 5.44}, "method": "Learned potentials made this structure. NEP89 quenched the two films, and PET-MAD relaxed them, and then, with every mass set to 25 u, melted the middle of the stack at 5000 K, held it at 3200 K for 4.5 ps, cooled it to 1400 K in 9 ps and then to 100 K, and relaxed it. r²SCAN at 500 eV (PAW, Γ point, dipole correction) then relaxed it for up to 12 steps, towards 0.12 eV/Å. Atoms tagged 0 stayed where the potentials put them, and those tagged 2 moved as one body. The undoped stacks' and crystalline oxides' values were calculated beforehand in the DFT code, with the same PAW files. A threshold shift is the vacuum step of a blank, which is the same stack with a layer of HfO₂, less this stack's. In trials with P alone, no chain of bonds joined the silica to the hafnia in 3 of 16 cells. The shift of such a cell is that of two separate faces with the oxide between them, and not of a bonded gate stack.", "check_against_measurements": "This method missed its check: for six elements, differences between mean shifts were 0.32 V off, where 0.25 was allowed and predicting no change gives 0.44. That supports a large change's direction, and not its size. The other quantities are unchecked. No measured shift was compared for Li. No measured shift was compared for P.", "limits": "There is no silicon channel, gate metal or fixed charge, and the layer was put at the interface by hand. The potentials have no explicit long-range electrostatics. PET-MAD's energies favour large dipoles more than r²SCAN's do, so it probably exaggerates differences between layers. The slab's free faces can set its gap. The melt's height is fixed by an assumed volume for each oxide, which the added thickness mostly repeats.", "note": "This is one small glass. Its step scatters from glass to glass by 0.6 to 1.2 V, depending on the layer, so only the mean of many is a prediction. A state's shares are as the DFT code divides it among the atoms, and another division would give other shares.", "zero_of_the_shifts": "The blank only adds HfO₂ to HfO₂, which should shift nothing, yet its vacuum step lies 0.26 ± 0.05 V from that of the stack with no layer, for an unknown cause. So the zero of these shifts is unsure by about that much, and those from the blank were mostly more negative than the measured ones.", "threshold_shift_of_all_cells_V": {"mean": -0.681, "standard_error": 0.123, "cells": 127, "mean_from_the_stack_with_no_layer": -0.417}, "r2SCAN": {"vacuum_step_hafnia_less_silica_eV": -2.366, "slab_gap_eV": 3.459, "highest_filled_state_shares": {"O": 0.95, "Si": 0.04, "Hf": 0.0, "P": 0.01, "Li": 0.0}, "lowest_empty_state_shares": {"O": 0.39, "Si": 0.0, "Hf": 0.61, "P": 0.0, "Li": 0.0}, "threshold_shift_V": 0.505, "largest_force_left_eV_per_angstrom": 0.083, "dopants": {"Li": {"effective_coordination_number": 3.34, "oxygen_bond_angstrom": 1.972, "share_of_its_oxygens_on_Si": 0.33, "share_of_its_oxygens_on_Hf": 0.17}, "P": {"effective_coordination_number": 3.9, "oxygen_bond_angstrom": 1.542, "share_of_its_oxygens_on_Si": 0.09, "share_of_its_oxygens_on_Hf": 0.74}}, "Si_O_Si_bridges": 47, "oxygens_on_one_Si": 3, "O_O_bonds": 0}, "structure_from_the_learned_potentials": {"cell_angstrom": [10.5, 10.5, 30.0], "elements": "O O O O Si O Si O O O O O Si O O Si Si Si O Si Si O O O Si O Si O O Si O O O Si O O O O O Si Si O O Si O O O O O Si Si O O O O O O Si Si O Si O O O Si Si O O Si O O Si O Hf Hf O O O O O O O O O O O O Hf O O Hf Hf O O O Hf Hf O O Hf O Hf Hf O Hf Hf Hf Hf O O Hf O Hf O O O O O O O O O O Hf O O O O Hf Hf Hf Hf O O O O Hf O Hf O O Hf O O P P P O O O O O Li P O O O Li O O O P O O O O P O", "tags": "010011110010000101000110111100010010000011101100100010111111000110101101212112222211122112221222111211121121112222121111211121222112122222212111111111111111111111111111", "positions_angstrom": [[7.958, 3.794, 7.824], [6.016, 8.577, 10.275], [5.118, 6.359, 5.524], [9.864, 5.05, 6.273], [2.869, 9.798, 9.665], [0.772, 2.872, 9.932], [3.743, 4.779, 10.947], [6.535, 9.869, 12.437], [9.252, 0.925, 7.975], [0.346, 1.408, 5.842], [4.667, 3.653, 11.751], [6.62, 9.999, 7.838], [1.799, 3.466, 8.786], [5.679, 4.941, 7.612], [5.818, 0.955, 5.664], [0.137, 8.0, 12.397], [1.825, 1.175, 6.52], [5.918, 8.473, 11.906], [1.164, 7.209, 6.73], [4.845, 2.131, 6.215], [5.746, 4.946, 5.98], [6.48, 3.286, 9.834], [6.581, 1.969, 12.101], [1.703, 10.051, 6.525], [0.94, 1.385, 10.547], [4.444, 8.045, 12.565], [6.783, 5.98, 11.134], [7.209, 4.596, 11.902], [5.318, 7.782, 7.853], [0.31, 5.913, 7.304], [3.46, 8.271, 6.178], [2.571, 3.092, 14.535], [8.858, 8.914, 9.004], [5.643, 9.071, 8.786], [2.715, 8.982, 11.027], [2.117, 8.838, 8.604], [7.311, 4.863, 5.515], [4.976, 3.59, 5.463], [1.847, 2.175, 7.808], [2.095, 8.552, 7.005], [9.174, 7.404, 9.582], [10.493, 9.492, 12.966], [7.809, 0.445, 10.322], [9.296, 1.217, 6.345], [6.984, 4.668, 16.931], [3.134, 4.006, 9.592], [4.357, 10.012, 9.104], [9.771, 6.56, 8.33], [5.308, 5.679, 10.524], [6.4, 3.652, 8.296], [5.002, 7.804, 6.253], [8.697, 2.614, 5.769], [10.176, 7.661, 10.888], [8.28, 0.032, 5.796], [10.364, 0.25, 10.122], [8.757, 0.831, 12.814], [3.037, 6.294, 11.008], [9.003, 0.01, 9.297], [7.439, 0.633, 11.904], [1.649, 7.545, 12.798], [6.719, 10.214, 6.2], [3.318, 1.574, 5.942], [5.481, 2.404, 7.725], [0.802, 1.424, 12.15], [10.324, 0.613, 13.159], [8.514, 4.124, 6.327], [2.344, 0.773, 10.02], [6.064, 8.851, 5.576], [6.218, 3.379, 11.424], [6.815, 7.178, 12.264], [1.253, 4.799, 8.037], [3.003, 7.641, 11.848], [6.334, 2.446, 22.713], [9.548, 9.71, 20.134], [7.798, 2.444, 24.106], [0.224, 1.227, 14.596], [10.126, 4.171, 21.041], [1.08, 5.946, 22.716], [1.081, 9.451, 22.713], [1.083, 2.449, 22.723], [9.056, 9.459, 22.515], [3.845, 7.7, 24.472], [10.055, 7.598, 20.736], [0.688, 4.47, 14.156], [8.035, 8.386, 14.809], [6.651, 4.192, 24.535], [3.808, 9.46, 22.516], [0.74, 2.951, 15.446], [7.896, 3.938, 19.843], [3.843, 4.198, 24.483], [5.221, 7.694, 23.006], [7.803, 5.943, 24.105], [9.481, 2.581, 16.628], [1.406, 7.699, 24.525], [9.059, 2.447, 22.524], [5.215, 0.696, 23.005], [1.048, 7.635, 18.841], [5.124, 5.73, 18.817], [7.359, 1.902, 17.871], [10.465, 0.699, 23.008], [4.874, 9.561, 19.312], [6.274, 4.077, 18.748], [5.966, 7.749, 18.924], [6.656, 7.694, 24.531], [3.861, 5.905, 20.409], [6.259, 0.6, 19.289], [7.803, 9.448, 24.102], [3.07, 9.544, 20.298], [7.86, 0.726, 20.423], [2.487, 7.372, 20.249], [2.553, 5.946, 24.102], [6.33, 9.446, 22.716], [2.552, 2.448, 24.11], [9.091, 4.198, 24.479], [2.595, 0.926, 20.122], [1.399, 0.696, 24.534], [5.118, 0.971, 20.936], [2.939, 5.62, 14.232], [10.383, 0.81, 20.974], [4.942, 4.166, 20.86], [9.09, 0.696, 24.48], [7.252, 9.379, 18.458], [5.107, 2.412, 18.838], [9.098, 5.828, 20.429], [6.648, 0.696, 24.531], [2.378, 4.239, 12.19], [3.841, 0.699, 24.479], [1.402, 4.2, 24.537], [10.468, 7.699, 23.003], [3.776, 2.417, 20.422], [8.467, 8.831, 16.857], [10.467, 4.196, 23.011], [1.04, 9.401, 19.902], [9.058, 5.949, 22.519], [9.095, 7.7, 24.472], [3.81, 5.944, 22.519], [2.552, 9.451, 24.1], [3.808, 2.451, 22.524], [5.215, 4.193, 23.01], [7.542, 6.718, 19.693], [6.332, 5.942, 22.72], [9.303, 2.403, 20.367], [5.075, 7.476, 20.803], [1.446, 3.987, 17.182], [8.745, 1.442, 17.308], [2.253, 4.386, 13.697], [1.144, 4.176, 18.667], [8.23, 5.872, 15.087], [0.33, 5.54, 18.929], [7.223, 7.133, 17.038], [4.642, 7.822, 17.354], [9.798, 8.576, 18.287], [4.27, 6.944, 14.508], [9.003, 7.216, 14.715], [0.34, 2.967, 19.084], [10.013, 7.493, 15.836], [2.523, 9.029, 17.996], [1.678, 6.897, 14.958], [8.499, 0.266, 16.338], [2.472, 4.248, 19.55], [9.66, 7.011, 13.346], [3.169, 7.983, 16.999], [9.517, 0.886, 18.534], [5.713, 6.09, 15.244], [2.287, 6.747, 17.421], [2.993, 8.22, 15.531], [6.913, 5.934, 16.06], [7.91, 6.497, 10.049]]}, "structure_after_r2SCAN": {"cell_angstrom": [10.5, 10.5, 30.0], "elements": "O O O O Si O Si O O O O O Si O O Si Si Si O Si Si O O O Si O Si O O Si O O O Si O O O O O Si Si O O Si O O O O O Si Si O O O O O O Si Si O Si O O O Si Si O O Si O O Si O Hf Hf O O O O O O O O O O O O Hf O O Hf Hf O O O Hf Hf O O Hf O Hf Hf O Hf Hf Hf Hf O O Hf O Hf O O O O O O O O O O Hf O O O O Hf Hf Hf Hf O O O O Hf O Hf O O Hf O O P P P O O O O O Li P O O O Li O O O P O O O O P O", "tags": "010011110010000101000110111100010010000011101100100010111111000110101101212112222211122112221222111211121121112222121111211121222112122222212111111111111111111111111111", "positions_angstrom": [[7.958, 3.794, 7.824], [6.049, 8.582, 10.265], [5.118, 6.359, 5.524], [9.864, 5.05, 6.273], [2.873, 9.797, 9.658], [0.784, 2.873, 9.937], [3.804, 4.764, 10.874], [6.585, 9.855, 12.445], [9.252, 0.925, 7.975], [0.346, 1.408, 5.842], [4.718, 3.658, 11.728], [6.62, 9.999, 7.838], [1.799, 3.466, 8.786], [5.679, 4.941, 7.612], [5.818, 0.955, 5.664], [0.227, 7.923, 12.298], [1.825, 1.175, 6.52], [5.966, 8.47, 11.887], [1.164, 7.209, 6.73], [4.845, 2.131, 6.215], [5.746, 4.946, 5.98], [6.513, 3.258, 9.83], [6.656, 1.973, 12.129], [1.703, 10.051, 6.525], [0.96, 1.375, 10.52], [4.491, 8.024, 12.526], [6.823, 5.968, 11.118], [7.251, 4.591, 11.892], [5.318, 7.782, 7.853], [0.31, 5.913, 7.304], [3.46, 8.271, 6.178], [2.755, 2.982, 14.343], [8.858, 8.914, 9.004], [5.643, 9.071, 8.786], [2.725, 8.981, 11.024], [2.117, 8.838, 8.604], [7.311, 4.863, 5.515], [4.976, 3.59, 5.463], [1.847, 2.175, 7.808], [2.095, 8.552, 7.005], [9.199, 7.412, 9.562], [10.532, 9.392, 12.904], [7.851, 0.447, 10.341], [9.296, 1.217, 6.345], [7.244, 4.414, 16.77], [3.176, 3.992, 9.534], [4.357, 10.012, 9.104], [9.771, 6.56, 8.33], [5.363, 5.666, 10.479], [6.4, 3.652, 8.296], [5.002, 7.804, 6.253], [8.697, 2.614, 5.769], [10.29, 7.65, 10.783], [8.28, 0.032, 5.796], [10.399, 0.232, 10.091], [8.821, 0.774, 12.835], [3.107, 6.292, 10.937], [9.02, 0.008, 9.292], [7.493, 0.622, 11.922], [1.727, 7.484, 12.759], [6.719, 10.214, 6.2], [3.318, 1.574, 5.942], [5.481, 2.404, 7.725], [0.84, 1.373, 12.124], [10.395, 0.509, 13.113], [8.514, 4.124, 6.327], [2.37, 0.779, 10.004], [6.064, 8.851, 5.576], [6.272, 3.364, 11.418], [6.839, 7.162, 12.256], [1.253, 4.799, 8.037], [3.066, 7.624, 11.794], [6.65, 2.191, 22.539], [9.867, 9.463, 19.946], [8.114, 2.189, 23.931], [0.406, 1.041, 14.549], [10.451, 3.918, 20.869], [1.397, 5.692, 22.542], [1.397, 9.196, 22.538], [1.4, 2.195, 22.548], [9.372, 9.205, 22.341], [4.161, 7.445, 24.298], [10.364, 7.339, 20.556], [0.819, 4.32, 14.072], [8.21, 8.17, 14.695], [6.967, 3.937, 24.361], [4.124, 9.206, 22.342], [0.973, 2.778, 15.308], [8.222, 3.688, 19.659], [4.159, 3.943, 24.308], [5.537, 7.44, 22.832], [8.119, 5.688, 23.93], [9.748, 2.403, 16.532], [1.722, 7.444, 24.35], [9.375, 2.192, 22.349], [5.531, 0.442, 22.831], [1.344, 7.394, 18.664], [5.433, 5.48, 18.659], [7.663, 1.644, 17.727], [10.781, 0.444, 22.833], [5.198, 9.318, 19.148], [6.575, 3.82, 18.591], [6.269, 7.497, 18.752], [6.972, 7.439, 24.357], [4.177, 5.649, 20.24], [6.583, 0.356, 19.121], [8.119, 9.193, 23.927], [3.383, 9.274, 20.101], [8.182, 0.459, 20.251], [2.798, 7.105, 20.062], [2.869, 5.692, 23.927], [6.646, 9.191, 22.542], [2.868, 2.193, 23.936], [9.407, 3.943, 24.305], [2.924, 0.658, 19.999], [1.715, 0.442, 24.36], [5.459, 0.743, 20.769], [3.064, 5.518, 14.11], [10.694, 0.565, 20.806], [5.265, 3.907, 20.69], [9.406, 0.441, 24.306], [7.568, 9.126, 18.302], [5.41, 2.158, 18.668], [9.406, 5.567, 20.252], [6.964, 0.442, 24.356], [2.42, 4.212, 12.058], [4.157, 0.444, 24.304], [1.718, 3.946, 24.362], [10.784, 7.444, 22.829], [4.099, 2.154, 20.246], [8.742, 8.597, 16.696], [10.783, 3.941, 22.836], [1.342, 9.149, 19.74], [9.374, 5.694, 22.345], [9.411, 7.446, 24.298], [4.126, 5.689, 22.345], [2.868, 9.196, 23.926], [4.124, 2.196, 22.35], [5.531, 3.938, 22.836], [7.848, 6.462, 19.535], [6.648, 5.687, 22.546], [9.634, 2.153, 20.181], [5.379, 7.227, 20.639], [1.773, 3.764, 17.022], [9.055, 1.215, 17.162], [2.37, 4.294, 13.569], [1.472, 3.936, 18.504], [8.418, 5.65, 14.91], [0.646, 5.286, 18.759], [7.478, 6.878, 16.897], [4.911, 7.57, 17.216], [10.109, 8.33, 18.093], [4.51, 6.749, 14.334], [9.171, 6.999, 14.544], [0.697, 2.713, 18.929], [10.235, 7.254, 15.62], [2.825, 8.805, 17.862], [1.89, 6.885, 14.757], [8.835, 0.038, 16.192], [2.8, 4.021, 19.38], [9.755, 6.842, 13.146], [3.456, 7.778, 16.83], [9.847, 0.662, 18.376], [5.905, 5.84, 15.136], [2.542, 6.552, 17.198], [3.299, 8.085, 15.377], [7.131, 5.688, 15.915], [7.954, 6.512, 10.067]]}, "run_times": ["melt and quench of 2 cells with the learned potential PET-MAD, 64 runs (168 atoms): 2,181 to 4,657 s each on 4 vCPUs (AMD EPYC, Intel Xeon).", "r²SCAN relaxation, 128 runs (168 atoms): 106 to 568 s each on 16 vCPUs (AMD EPYC, Intel Xeon).", "HSE06 single point, 4 runs (168 atoms): 390 to 736 s each on 16 vCPUs (AMD EPYC, Intel Xeon)."]}